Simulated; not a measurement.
{"formula": "Mn2WSi", "space_group": "P4/mmm", "property": "optical response and colour of a metal", "method": {"name": "r²SCAN", "program": "dft", "known_error": "In our tests on 21 metals, its reflectance near 633 nm missed the measured one by 4 percentage points in the median, but by 19 to 28 in copper, TiN and AuAl₂, and in an earlier test by 38 in VN."}, "notes": ["The spectrum is that of independent particles, without local fields or spin–orbit coupling. The free electrons' damping isn't calculated, but taken as 0.1 eV. The transitions between bands are smeared by 0.1 eV, and their lifetimes, which would smooth peaks and dips, are left out.", "A reflectance is a flat surface's at normal incidence, and the colour is that of its mirror reflection in daylight. They and ε are means over polarisations. The film is free-standing and has that mean ε, and the sunlight is AM1.5G. The sphere is far smaller than the wavelength, and a value for a range is a mean over photon energy.", "The lowest plasmon is taken as the first energy at which ε₁ rises through zero with an ε₂ under 2, or under 5 if that zero is sharp."], "values": {"unscreened_plasma_energy_of_free_electrons_eV": 3.65, "least_unscreened_plasma_energy_over_polarisations_eV": 3.04, "polarisation_of_plasmon_and_onset": "across c", "lowest_plasmon_eV": null, "interband_onset_eV": null, "reflectance_percent": {"450 nm": 62, "550 nm": 59, "633 nm": 58, "650 nm": 57}, "permittivity_at_633_nm": {"ε1": 19, "ε2": 34}, "interband_ε2": {"0.5 eV": 1.8, "0.75 eV": 10, "1 eV": 25, "1.25 eV": 37, "1.5 eV": 32, "2 eV": 35, "3 eV": 17, "5 eV": 12}, "colour_CIELAB": {"L*": 82, "a*": -1, "b*": -1, "C*": 2}, "sunlight_absorbed_by_an_opaque_piece_percent": 43, "daylight_through_a_10_nm_film_percent": 11, "width_of_hyperbolic_range_eV": 0.0, "absorption_of_a_small_sphere_in_water_um2_per_um3": {"400 to 700 nm": 8.7, "700 to 1350 nm": 2.3}, "mean_interband_ε2_from_800_to_2500_nm": 23}, "structure": {"cell": {"a": 2.921, "c": 5.616}, "sites": [["Mn", "2g", 0, 0, 0.2593], ["W", "1c", 0.5, 0.5, 0], ["Si", "1d", 0.5, 0.5, 0.5]], "relaxed_in": "r²SCAN", "starting_structure": "a calculated one from the Open Quantum Materials Database"}, "ground_state": {"method": "r²SCAN", "program": "dft", "energy_above_hull_meV_per_atom": 219, "magnetic_order": "none"}, "notes_on_the_results": {"notes": ["The free electrons' plasma energy is 3.65 eV (3.9 across c and 3.0 along c). The plasmon is given for light polarised across c, where the crystal conducts best. That polarisation's ε₁ first rises through zero at 0.55 eV, but with an ε₂ of 11 that is too damped to count as a plasmon. That polarisation has no plasmon up to 24 eV.", "Up to 8 eV, the mean ε₂ of the transitions between bands has local peaks of 36 at 2.3 eV and 24 at 4.3 eV. For light polarised across c, the ε₂ of the transitions between bands is already over 1 at 0.3 eV, the lowest energy that is looked at, so no onset is given.", "Between 0.5 and 5 eV, a small sphere of it in water absorbs with its most prominent peak at 3.08 eV, where its cross-section for each volume is 20 μm² per μm³ and ε is −1.3 + 15i for the polarisation that absorbs most. By 5 eV that cross-section has risen further, to 44. The sphere's plasmon needs ε₁ near −3.5 and a small ε₂.", "From 2.49 eV to 2.83 eV, ε₁ is negative for one polarisation and positive for another, and that is the widest of several such stretches. But to count as hyperbolic it has to be larger in size than ε₂ in both, and no such range is 0.05 eV wide. Within that stretch it comes nearest at 2.64 eV, where ε is −6.4 + 32i across c and 5.9 + 29i along c.", "The remaining notes are on the crystal's structure and ground state.", "Another structure of this formula, one built by analogy with a form of WTc₂Si, in space group Fm-3m, lies 92 meV per atom below the crystal."]}, "run_times": {"this_property": ["r²SCAN single point with independent-particle optics (4 atoms, 1,210 k-points, 605-point k-mesh for the optics, 57 bands, k·p interpolation between the k-points): 88 s on 4 vCPUs (Intel Xeon)."]}}